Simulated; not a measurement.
{"formula": "K2MgThTe4", "space_group": "P2/m", "property": "effective masses", "method": {"name": "r²SCAN+rVV10 without spin–orbit coupling or phonons, as the bare bands' conductivity masses, averaged over each edge's carriers at 300 K", "program": "The DFT code and BoltzTraP2 26.3.1", "known_error": "We have no test on the bands of thorium, whose masses depend strongly on the functional."}, "notes": ["A carrier's mass is the harmonic mean over directions.", "The distance to the next band is the least at one k-point, among the states within 0.1 eV of the edge.", "In reality an actinide's 5f bands are much changed by spin–orbit coupling and by correlation, which are left out, so the figures for any edge that is made of them are only a rough guide.", "The remaining notes are on the crystal's structure and ground state.", "The gap in r²SCAN+rVV10 is typically 20 to 30% too narrow, by our tests.", "With spin–orbit coupling a gap in r²SCAN+rVV10 is usually too narrow, so it needn't be nearer the real one than the gap without."], "values": {"electron_mass_mₑ": 0.76, "electron_masses_by_direction_mₑ": {"along b": 0.44, "along [101]": 0.64, "at 6° from [10−1]": 12}, "electron_density_of_states_mass_mₑ": 1.3, "effective_density_of_conduction_states_at_300_K_per_cm3": 3.5e+19, "conduction_bottom_at": "Γ", "distance_to_the_next_conduction_band_eV": 0.93, "hole_mass_mₑ": 0.9, "hole_masses_by_direction_mₑ": {"along a": 0.39, "along b": 2.3, "normal to the ab plane": 3.5}, "hole_density_of_states_mass_mₑ": 1.7, "effective_density_of_valence_states_at_300_K_per_cm3": 5.5e+19, "valence_top_at": "Γ", "distance_to_the_next_valence_band_eV": 0.12}, "structure": {"cell": {"a": 7.689, "b": 4.51, "c": 8.531, "beta": 108.16}, "sites": [["K", "1a", 0, 0, 0], ["K", "1e", 0.5, 0.5, 0], ["Mg", "1f", 0, 0.5, 0.5], ["Th", "1g", 0.5, 0, 0.5], ["Te", "2m", 0.2261, 0, 0.7027], ["Te", "2n", 0.2565, 0.5, 0.2831]], "relaxed_in": "r²SCAN+rVV10", "starting_structure": "a calculated one from the Alexandria database"}, "ground_state": {"method": "r²SCAN+rVV10", "program": "dft", "energy_above_hull_meV_per_atom": 31, "magnetic_order": "none"}, "run_times": {"this_property": ["r²SCAN+rVV10 single point with band energies, 6 runs (8 atoms, 36 k-points): from 5 s (bands at 63 k-points) to 24 s (bands at 320 k-points) on 16 vCPUs (Intel Xeon), summing to 78 s.", "r²SCAN+rVV10 single point with band energies (8 atoms, 36 k-points, bands at 1 k-point): 7 s on 4 vCPUs (Intel Xeon).", "BoltzTraP2, band interpolation and Boltzmann transport (8 atoms, 5 bands, 666 irreducible k-points): 39 s on 4 vCPUs (AMD EPYC).", "Together these used 24 vCPU-minutes."]}}